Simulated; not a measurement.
{"formula": "C33H33Fe3MoO3P3", "space_group": "R3", "property": "orbital make-up of the electronic states", "method": {"name": "r²SCAN+rVV10, with Löwdin's projections of the states", "program": "our DFT code", "known_error": "In our tests on 61 crystals, our DFT code and VASP agreed within 0.05 eV on a centre and 1 point on a share nine times in ten, but another choice of orbitals often changes a share by 10 to 60% of itself, and typically moves a centre by 0.1 eV, or by 0.3 for an early metal's d and 0.7 for a metal's p."}, "notes": ["Our DFT code projects the states on free atoms' orbitals, made orthogonal by Löwdin's method, and our own script averages over energy, so counts and shares are approximate.", "A shell's centre is the mean energy of the middle 80% of its filled states, over all its element's atoms, and its marks are the means around their 10% and 90% points. Its count includes its share of the bonds, so a formally empty shell has one too.", "What a shell has below the lowest energy that is counted, as in the 2s bands of N, O and F, is left out, so its count can be short.", "Energies are from the valence-band top, and states are counted down to −12 eV. A shell may have gaps between its marks, so its centre is a mean and needn't be a level. Weight in a distant band can pull a mark far out, and the centre too.", "The shares of the highest filled and the lowest empty state are means over any states that are degenerate with them. Those within 0.3 eV can differ, since a flatter band nearby can outweigh that state.", "The rest of the states lies in shells that aren't named, such as most elements' outer s, or in no orbital, as between the atoms. Most metals' empty p shells aren't projected on, so their neighbours' counts and shares take in part of that weight.", "The remaining notes are on the crystal's structure and ground state.", "In a crystal of molecules, the gap in r²SCAN+rVV10 was typically 35 to 45% narrower than by G₀W₀ in our tests."], "values": {"filled_shells": {"Mo 4d": {"electrons_per_atom": 5.6, "centre_eV": -1.89, "lower_mark_eV": -6.5, "upper_mark_eV": -0.4}, "Fe 3d": {"electrons_per_atom": 6.7, "centre_eV": -0.57, "lower_mark_eV": -3.6, "upper_mark_eV": 0.0}, "H 1s": {"electrons_per_atom": 0.7, "centre_eV": -6.71, "lower_mark_eV": -9.7, "upper_mark_eV": -4.2}, "C 2p": {"electrons_per_atom": 2.8, "centre_eV": -5.21, "lower_mark_eV": -9.2, "upper_mark_eV": -1.8}, "P 3p": {"electrons_per_atom": 3.1, "centre_eV": -4.66, "lower_mark_eV": -7.3, "upper_mark_eV": -2.7}, "O 2p": {"electrons_per_atom": 4.5, "centre_eV": -6.34, "lower_mark_eV": -9.1, "upper_mark_eV": -3.0}}, "shares_within_0.3_eV_of_the_valence_band_top_percent": {"Fe 3d": 80, "C 2p": 17, "H 1s": 1, "the rest": 1}, "shares_within_0.3_eV_of_the_conduction_band_bottom_percent": {"Fe 3d": 44, "C 2p": 35, "H 1s": 5, "P 3p": 5, "O 2p": 2, "the rest": 8}, "shares_of_the_highest_filled_state_percent": {"Fe 3d": 81, "C 2p": 17, "Mo 4d": 1, "the rest": 1}, "shares_of_the_lowest_empty_state_percent": {"Fe 3d": 46, "C 2p": 32, "P 3p": 6, "H 1s": 5, "O 2p": 2, "Mo 4d": 1, "the rest": 9}}, "structure": {"cell": {"a": 19.377, "c": 6.851}, "sites": [["Mo", "3a", 0, 0, 0.0054], ["Fe", "9b", 0.0441, 0.5227, 0.6486], ["H", "9b", 0.0055, 0.9183, 0.5763], ["H", "9b", 0.0089, 0.7208, 0.1342], ["H", "9b", 0.0433, 0.8671, 0.2549], ["H", "9b", 0.0451, 0.2461, 0.3097], ["H", "9b", 0.0531, 0.6197, 0.334], ["H", "9b", 0.0554, 0.3485, 0.8038], ["H", "9b", 0.1358, 0.402, 0.2144], ["H", "9b", 0.1432, 0.4651, 0.5303], ["H", "9b", 0.148, 0.7203, 0.1048], ["H", "9b", 0.174, 0.1288, 0.7836], ["H", "9b", 0.2074, 0.4045, 0.6903], ["C", "9b", 0.0201, 0.4371, 0.4458], ["C", "9b", 0.0353, 0.5992, 0.8371], ["C", "9b", 0.0482, 0.2295, 0.811], ["C", "9b", 0.0574, 0.4972, 0.9298], ["C", "9b", 0.0556, 0.5672, 0.3755], ["C", "9b", 0.0855, 0.8467, 0.2356], ["C", "9b", 0.0915, 0.0244, 0.1749], ["C", "9b", 0.1004, 0.8934, 0.7663], ["C", "9b", 0.1407, 0.7688, 0.1569], ["C", "9b", 0.1545, 0.3581, 0.2146], ["C", "9b", 0.1639, 0.3429, 0.7173], ["P", "9b", 0.0153, 0.9071, 0.7775], ["O", "9b", 0.1446, 0.0419, 0.2813]], "relaxed_in": "r²SCAN+rVV10", "starting_structure": "a measured one from the Crystallography Open Database"}, "ground_state": {"method": "r²SCAN+rVV10", "program": "our DFT code", "energy_above_hull_meV_per_atom": 258, "magnetic_order": "none"}, "run_times": {"this_property": ["Our DFT code, r²SCAN+rVV10 single point with density of states (76 atoms, 4×4×4 k-mesh, 9×9×9 k-mesh for the density of states): 5.0 min on 16 vCPUs (AMD EPYC)."]}}